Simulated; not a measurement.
{"formula": "Ca3La2PuN6", "space_group": "C2/m", "property": "magnetic ground state among collinear orders", "method": {"name": "r²SCAN", "program": "dft", "known_error": "On compounds of Ce, Yb and the actinides in our tests, it told rightly whether a magnet has a net moment or is an antiferromagnet in 29 of 41, and gave moments to 30 of 43 that have no magnetic order."}, "notes": ["The moments are spins alone, and a site's is that within a sphere whose radius is about 0.4 of its atom's shortest bond.", "A label such as N1 counts that element's sites, in the structure's order.", "The values with spin–orbit coupling rest on a further run, with no atom moved and the spins started along c. All the others leave it out. A small change in an actinide's spin doesn't show that the coupling matters little.", "A partly filled 5f shell has several states in r²SCAN, and a calculation can end in one that is up to 0.1 eV per atom above the lowest, with another gap and another ranking of the magnetic orders.", "The moments on plutonium are the spins alone, without the orbital moment, which opposes the spin and is usually as large or larger. The real moments on plutonium, and their order, may be quite different, or they may vanish.", "r²SCAN puts the filled 5f levels of plutonium too high and the empty ones too low, so the real gap may be much wider than r²SCAN's."], "caution": "Some of these results are doubtful; see the notes after them.", "values": {"magnetic_order": "antiferromagnetic", "kind_of_order_is_decided_in_this_method": true, "net_moment_μB_per_formula_unit": 0.0, "site_moments_μB": {"Pu": [2.28, -2.28], "N1": [0.15, -0.15], "N2": [0.08, -0.08]}, "with_spin_orbit": {"sizes_of_spin_moments_μB": {"Pu": 2.05, "N": 0.08}}, "without_it_on_the_same_k_points": {"sizes_of_spin_moments_μB": {"Pu": 2.28, "N": 0.1}}, "list_of_orders": [{"order": "parallel spins", "energy_meV_per_magnetic_atom": 0}, {"order": "the ground state's order (spins opposed in all of the Pu–Pu pairs at 6.07 Å, none at 6.26 Å and all at 7.07 Å)", "energy_meV_per_magnetic_atom": 1.7}, {"order": "spins opposed in half of the Pu–Pu pairs at 6.07 Å, 1/3 at 6.26 Å and all at 7.07 Å", "energy_meV_per_magnetic_atom": 3.4}, {"order": "spins opposed in none of the Pu–Pu pairs at 6.07 Å, 2/3 at 6.26 Å and all at 7.07 Å", "energy_meV_per_magnetic_atom": 5.2}]}, "structure": {"cell": {"a": 6.247, "b": 10.842, "c": 6.082, "beta": 110.09}, "sites": [["Ca", "2a", 0, 0, 0], ["Ca", "4g", 0, 0.3361, 0], ["La", "4h", 0, 0.1707, 0.5], ["Pu", "2d", 0, 0.5, 0.5], ["N", "4i", 0.2951, 0, 0.7076], ["N", "8j", 0.2292, 0.3485, 0.7332]], "relaxed_in": "r²SCAN", "starting_structure": "a calculated one from the Alexandria database"}, "ground_state": {"method": "r²SCAN", "program": "dft", "energy_above_hull_meV_per_atom": 40}, "notes_on_the_results": {"notes": ["By their coarse meshes of k-points, the list's energies can be several meV off.", "Spins are opposed in all of the Pu–Pu pairs at 6.08 Å and in none at 6.25 Å. The spins form alternating (001) layers, 5.7 Å apart. With its spins parallel, the net moment is 2.00 μB per formula unit, which counts the spin outside the spheres too.", "This is the lowest state found from eight collinear starts. The list's distances and energies, per Pu, are from rougher runs with fewer k-points, on the structure relaxed from parallel spins. With the two compared states relaxed and with the full k-points, this state lies 6.9 meV per Pu below parallel spins. The list leaves out further states, from +5.3 up."]}}